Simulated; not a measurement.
{"formula": "Be4Si2O7(OH)2", "space_group": "Cmc2_1", "property": "the elastic constants, and the bulk, shear and Young's moduli", "method": {"name": "small strains, starting from the crystal as relaxed in PBE", "program": "our DFT code", "run_in": "PBE", "as_run": ["Our DFT code strained the relaxed crystal, in PBE."], "by_quantity": ["bulk modulus: PBE, Hill's mean"], "in_general": "The cell is strained slightly along each independent direction, its atoms are relaxed, and the elastic constants are read from the stresses, in the ground state's own method and magnetic order. The moduli are Hill's means for a dense polycrystal at 0 K. They say how a perfect crystal gives at first, and nothing of when it yields or breaks. Our DFT code, VASP or ABINIT gives the forces and stresses, and our own scripts fit the constants to them. Outside our DFT code they also relax the atoms, and they correct VASP's stress for its cutoff."}, "notes": ["Our DFT code strained the relaxed crystal, in PBE."], "values": {"bulk_modulus_in_GPa": 73, "shear_modulus_in_GPa": 73, "Young's_modulus_in_GPa": 164}, "structure": {"cell": {"a": 8.798, "b": 15.452, "c": 4.618}, "sites": [["Be", "8b", 0.1734, 0.0523, 0], ["Be", "8b", 0.1745, 0.2802, 0.4943], ["H", "4a", 0, 0.1313, 0.8001], ["H", "4a", 0, 0.2014, 0.287], ["Si", "8b", 0.1756, 0.3853, 0.9962], ["O", "4a", 0, 0.0863, 0.9476], ["O", "4a", 0, 0.2463, 0.4355], ["O", "4a", 0, 0.4137, 0.9381], ["O", "8b", 0.2094, 0.2911, 0.8422], ["O", "8b", 0.2115, 0.0424, 0.348], ["O", "8b", 0.2128, 0.3752, 0.343]], "relaxed_in": "PBE", "starting_structure": "a measured one from the Crystallography Open Database"}, "notes_on_the_results": {"notes": ["Elastic constants in GPa (atoms relaxed under strains of about 1%, x along a and y in the plane of a and b): C₁₁ = 220, C₁₂ = 13.6, C₁₃ = 26.2, C₂₂ = 132, C₂₃ = 13.3, C₃₃ = 221, C₄₄ = 86.2, C₅₅ = 54.6, C₆₆ = 60.6.", "A polycrystal, by Hill's mean: bulk modulus 73.1 GPa, shear modulus 72.8 GPa, Young's modulus 164 GPa, Poisson's ratio 0.13."]}, "run_times": {"this_calculation": ["Our DFT code, PBE relaxation in a fixed cell for the elastic constants, 7 runs (34 atoms, 64 k-points): from 14 s to 22 s (both of those: 5 steps) on 16 vCPUs, summing to 2.0 min."]}}